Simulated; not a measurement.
{"fragment": "HI", "formula": "HI", "covered_by": "acac*, 5 in the cell, or 3.1 a nm²", "abbreviations": {"acac": "acetylacetonate, C5H7O2"}, "face": "Ir(111)", "about": "Part of a network of reactions for the thermal atomic layer deposition of Ir on itself. The slab was cut from the crystal at rev-vdW-DF2's lattice (a = 3.859 Å), and is 11.1 Å thick, with its lowest 67% of atoms held. In rev-vdW-DF2's tests of this slab with Cl, CO and an adatom, a finer k-mesh than the energies' moved an energy of adsorption by up to 0.02 eV (1.0%), a wider cell (where the site was the same) by 0.05 eV (2.3%), and more held layers by 0.06 eV (2.9%), where the percentages are of those energies' mean size.", "method": "Plane-wave PAW DFT in our DFT code. rev-vdW-DF2 made the structures and vibrations, from starts that learned potentials proposed, and r²SCAN+rVV10, optB88-vdW and RPBE are single points on those structures. optB88-vdW is close kin to rev-vdW-DF2, so their agreement shows little. RPBE has no dispersion, so it binds large fragments too weakly, to the slab and to each other. A star marks what is adsorbed. Energies are electronic, with no zero-point energy unless they say so. PET-MAD ran with D3 dispersion. The slab is Ir150, with its lowest 100 atoms held, in a cell of 1.61 nm² by 32.5 Å, with a dipole correction. Its k-mesh is 2×2 shifted for structures and 3×3 shifted for energies, which are extrapolated from a Gaussian smearing of 0.2 eV. Each energy had a search for lower electronic states. rev-vdW-DF2's also tested for a magnet, and the other methods have spin only where it found one. In a bond or a structure the slab's atoms are marked (s) and the layer's (l), and z is from the slab's highest atom under the layer alone. Atoms count as bonded within 1.22 times the sum of their covalent radii plus 0.1 Å, and hollows of different stacking aren't told apart. Wavenumbers are with the slab held still, so by the reduced mass the stretch of a bond to one of its atoms is too low, by up to about half where that atom is much the lighter. The layer is held still too, so the stretch of a heavy atom's bond to one of its light atoms can be several times too low. The layer's copies are spectators, and whatever the equation names is added to them. Every structure has that same count, which stay whole on the slab but are arranged anew, and its energy is taken against the layer alone, as its own search arranged it, which needn't be the lowest way. What is added can squeeze the spectators into the rest of a small cell, which can cost more than on a wide face at this coverage. Only a metal atom that is added, bare or in a complex, may bond to spectators, and not if one of its ligands is their like. Any other bond to one counts as another species, and so as another step. Whether such a layer would form, or last at a process's temperature, isn't tested here.", "the_layer_alone_in_rev-vdW-DF2": {"copies_by_their_bonds": {"C to 1 Ir; O to 1 Ir (×2)": 3, "C to 1 Ir (×2); O to 1 Ir (×2)": 2}}, "known_errors": ["Against 9 binding energies of H, O and small molecules on Ru, Rh and Ir, derived from measurements, the mean absolute error was 0.33 eV (29% of the mean size) in rev-vdW-DF2, 0.49 (43%) in r²SCAN+rVV10, 0.33 (29%) in optB88-vdW and 0.29 (25%) in RPBE. In rev-vdW-DF2, all of them were too strong. RPBE's error is mostly that of NH₃ and two alkanes, which it binds too weakly or not at all. In rev-vdW-DF2, 7 differences between them of over 0.2 eV (0.61 on average) were 25% off, and 100% had the right sign. So rev-vdW-DF2 missed our pass mark (0.2 eV and 25%, with differences under 50% off and 85% right in sign). Trends between faces are barely tested. No measured case had a halogen, a precursor or a large ligand, or was on Mo or a compound.", "That check is of clean faces. Among spectators only two values were checked, water's binding among O on Ru and CO's barrier to burning among O on Rh (with 0.44 of a layer, against the measured 0.5), and the mean absolute error was 0.18 eV (20% of the mean size) in rev-vdW-DF2, 0.33 (37%) in r²SCAN+rVV10, 0.18 (21%) in optB88-vdW and 0.27 (30%) in RPBE. These are too few for a pass.", "A lower arrangement may exist. A fragment that is no step's reactant has seldom had such a start.", "Of 161 random states and tops on covered faces, a search twice as long from another seed found one lower by over 0.1 eV for 29 (18%), by 1.12 eV at most, and only a higher one for 25. It found one for 1 of the 2 that had none.", "In 14 random cases with no spin in the narrower cells, VASP's r²SCAN+rVV10 gave the saddles' heights over their two ends within 0.008 eV of this program's on average (1.0% of their mean size), and 0.04 eV at worst."], "search": "The learned potential PET-MAD relaxed 56 starts, and then 48 changes to the lowest. Some were set aside, as it broke up (17 starts); it bonded to a spectator (9 starts); two spectators came within bonding distance (2 starts); a spectator broke up (1 start). Another learned potential relaxed the lowest again. DFT relaxed 4 of the proposed structures.", "reaction": "HI(g) → HI*", "its_energy_eV": {"covered": {"rev-vdW-DF2": -0.24, "r²SCAN+rVV10": -0.29, "optB88-vdW": -0.32, "RPBE": 0.15, "range": "0.47 eV, 188% of their mean size (0.08 eV without RPBE)", "signs": "differ, but only by RPBE's"}, "clean": {"rev-vdW-DF2": -0.71, "r²SCAN+rVV10": -0.86, "optB88-vdW": -0.7, "RPBE": -0.08}}, "rise_from_the_clean_face_eV": {"rev-vdW-DF2": 0.47, "r²SCAN+rVV10": 0.57, "optB88-vdW": 0.38, "RPBE": 0.24, "range": "0.33 eV, 80% of their mean size (0.19 eV without RPBE)", "signs": "agree"}, "in_rev-vdW-DF2": {"bonded": "it lies clear of the slab", "bonded_on_the_clean_face": "I to 1 Ir", "bonds_to_the_slab_Å": "none, and the nearest contact is 6.04 Å", "own_bonds_Å": {"I1–H2": 1.63}, "bader_charge_e": 0.01, "bader_charges_e": {"I1": 0.09, "H2": -0.07}, "work_function_eV": {"the_layer_alone": 3.24, "with_it": 3.24}, "wavenumbers_cm-1": "16 25 32 168 187 2201", "to_the_nearest_spectators_Å": ["I1–H(l) 3.07", "I1–H(l) 3.28", "I1–H(l) 4.08"], "structure_Å": "I1 0.00 0.00 5.83; H2 -0.63 0.66 7.18; H(l) 0.60 -1.10 3.03; H(l) -1.28 2.54 4.21; H(l) 1.65 2.80 3.37"}, "notes": ["Some of the clean face's values are from a cell of another width.", "HI* is bound differently on the clean face (I to 1 Ir), so the two faces' values are of unlike states."], "doubts": ["Some of these results are doubtful; see the notes after them."], "notes_on_the_results": {"doubts": ["In rev-vdW-DF2 2 of 4 starts of HI* on the clean face didn't stay as they were. The lowest of those became H* + I*, 1.78 eV below the given state, which may be short-lived."]}, "run_times": ["a search for a fragment's layers with the learned potential PET-MAD (276 atoms): 7,503 s on 16 vCPUs (AMD EPYC).", "anneals by molecular dynamics, and relaxations with a learned potential, and not DFT (220 atoms): 168 s on one shared H100.", "relaxations with a learned potential, and not DFT, 2 runs (220 to 222 atoms): 2 to 5 s each on one shared H100.", "rev-vdW-DF2 relaxation of a slab in our DFT code, 9 runs (220 to 222 atoms): 433 to 2,118 s each on 16 vCPUs (AMD EPYC, Intel Xeon).", "a run of our DFT code that needed more memory, 2 runs (220 to 222 atoms): 724 to 1,425 s each on 32 vCPUs (AMD EPYC).", "rev-vdW-DF2 single point on a slab in our DFT code, with a search for lower electronic states, 2 runs (220 to 222 atoms): 925 to 966 s each on 60 vCPUs (AMD EPYC, Intel Xeon).", "a search for a fragment's poses with the learned potential PET-MAD (152 atoms): 255 s on 16 vCPUs (AMD EPYC).", "a search for a fragment's poses among spectators with the learned potential PET-MAD (222 atoms): 1,888 s on 16 vCPUs (Intel Xeon).", "r²SCAN+rVV10 single point on a slab in our DFT code, with a search for lower electronic states, 2 runs (220 to 222 atoms): 615 to 806 s each on 32 vCPUs (AMD EPYC, Intel Xeon).", "optB88-vdW single point on a slab in our DFT code, with a search for lower electronic states, 2 runs (220 to 222 atoms): 180 to 248 s each on 32 vCPUs (AMD EPYC).", "RPBE single point on a slab in our DFT code, with a search for lower electronic states, 2 runs (220 to 222 atoms): 177 to 184 s each on 32 vCPUs (AMD EPYC).", "rev-vdW-DF2 single point on a slab in our DFT code, with a search for lower electronic states (220 atoms): 237 s on 16 vCPUs (Intel Xeon).", "rev-vdW-DF2 force constants of an adsorbate by finite differences in our DFT code (222 atoms): 997 s on 16 vCPUs (Intel Xeon)."]}